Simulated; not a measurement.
{"formula": "Bi2Te3", "space_group": "Fmm2", "property": "one free layer's structure and bands, and the energy to peel it off the crystal", "method": {"name": "r²SCAN+rVV10, with HSE06 for the gap that is marked so", "program": "dft", "known_error": "In our tests its exfoliation energies lay within the wide scatter of measurements for three crystals and 35% under the one measurement for a fourth, the gaps of 11 monolayers were on average a fifth narrower than tunnelling spectra give on a substrate (which itself narrows them), and the ionisation energies of three dichalcogenides were within 0.15 eV of the usual values on a substrate, so that with the narrow gaps their affinities came out 0.4 to 0.6 eV too large, while wide-gap BN's ionisation energy was 1.5 eV too small. Those tests were all without HSE06."}, "notes": ["The layer's other figures leave out spin–orbit coupling.", "The shortest contact between the crystal's layers is Te–Te.", "The layer was relaxed with about 14 Å of vacuum between its images, keeping its symmetry, and wasn't tested for distortions or unstable vibrations. Its cell is converged to about 0.3% by its stress, with any steps made between relaxations in fixed cells.", "The space group and the ground state are the bulk crystal's, as are the sizes of the errors in the later notes, though their warnings about the method hold for the layer too.", "The remaining notes are on the crystal's structure and ground state.", "The ground state's two gaps alone don't show whether spin–orbit coupling has inverted the bands.", "Without spin–orbit coupling, the gap in r²SCAN+rVV10 of a compound of Pb, Bi or Po can be far wider than the real one, as it is in PbTe and Bi₂Te₃.", "With spin–orbit coupling a gap in r²SCAN+rVV10 is usually too narrow, unless the bands are inverted, so it needn't be nearer the real one than the gap without."], "caution": "Some of these results are doubtful; see the notes after them.", "values": {"exfoliation_energy_meV_per_Å2": 16.8, "exfoliation_energy_meV_per_atom": 55, "exfoliation_energy_from_a_better_stacking_meV_per_Å2": 18.5, "layer_band_gap_eV": 1.17, "layer_gap_is_direct": false, "layer_least_direct_gap_eV": 1.52, "layer_valence_top_at": "a point 0.5 of the way from Γ to K", "layer_conduction_bottom_at": "Γ", "layer_band_gap_hse06_eV": 1.34, "layer_band_gap_with_spin_orbit_eV": 0.26, "layer_ionisation_energy_eV": 5.56, "layer_electron_affinity_eV": 4.4, "layer_magnetic_order": "none", "layer_thickness_between_outermost_nuclei_Å": 7.62, "layer_strain_when_freed_percent": {"least": -0.7, "greatest": 0.5}, "layer_spacing_in_the_crystal_Å": 10.86, "shortest_contact_between_layers_Å": 3.91}, "structure": {"free_layer": {"layer_group_in_its_standard_setting": "p-6m2", "cell": {"a": 4.361, "b": 4.361, "gamma": 120.0}, "columns": ["element", "x", "y", "height_Å"], "atoms": [["Bi", 0.0, 0.0, -2.093], ["Bi", 0.0, 0.0, 2.093], ["Te", 0.6667, 0.3333, -3.811], ["Te", 0.3333, 0.6667, 0.0], ["Te", 0.6667, 0.3333, 3.811]], "relaxed_in": "r²SCAN+rVV10"}, "bulk_crystal": {"cell": {"a": 4.393, "b": 21.723, "c": 7.517}, "sites": [["Bi", "8c", 0, 0.0962, 0], ["Te", "4a", 0, 0, 0.3337], ["Te", "8c", 0, 0.1754, 0.6642]], "relaxed_in": "r²SCAN+rVV10", "starting_structure": "a calculated one from the Alexandria database"}}, "ground_state": {"method": "r²SCAN+rVV10", "program": "dft", "energy_above_hull_meV_per_atom": 16, "magnetic_order": "none"}, "notes_on_the_results": {"notes": ["By an estimate from runs of rigid layers, the crystal would gain 1.7 meV/Å² by sliding its layers to another stacking.", "Where the edges lie is less sure than the gap, since other valleys may come close.", "In HSE06, by the DFT code, at the same positions and without spin–orbit coupling, the layer's gap is 1.34 eV, indirect by 0.37 eV. The crystal's gap in HSE06 is 0.79 eV.", "In the DFT code's r²SCAN+rVV10, the layer's gap is 0.26 eV with spin–orbit coupling and 1.17 eV without. The gaps alone don't show whether it has inverted the bands.", "The remaining notes are on the crystal's structure and ground state.", "The crystal's relaxation moved far from the starting structure.", "The crystal's relaxation began in space group C2 with 5 atoms in the primitive cell, and ended within 0.03 Å of the higher symmetry of space group Fmm2.", "The crystal lies 16 meV per atom above another structure of this formula, a measured one (COD 9012064) in space group R-3m."]}, "run_times": {"this_property": ["r²SCAN+rVV10 single point, 22 runs (5 atoms): from 7 s (36 k-points, cell with vacuum) to 28 s (196 k-points) on 4 vCPUs (AMD EPYC), summing to 7.7 min.", "r²SCAN+rVV10 relaxation in a fixed cell, 4 runs (5 atoms, 49 k-points, cell with vacuum, 4 steps): 20 to 24 s each on 4 vCPUs (AMD EPYC), summing to 86 s.", "r²SCAN+rVV10 single point with band energies, 6 runs (5 atoms, 36 k-points, cell with vacuum): from 11 s (bands at 33 k-points) to 21 s (bands at 45 k-points) on 4 vCPUs (AMD EPYC), summing to 95 s.", "HSE06 single point with band energies, 2 runs (5 atoms): 32 s (72 k-points, bands at 5 k-points, cell with vacuum) and 41 s (108 k-points, bands at 8 k-points) on 16 vCPUs (AMD EPYC).", "r²SCAN+rVV10+SOC single point with band energies, 2 runs (5 atoms, 25 k-points, cell with vacuum): 12 s (bands at 11 k-points) and 15 s (with a search for the band edges over many further k-points) on 16 vCPUs (AMD EPYC).", "Together these used 70 vCPU-minutes."]}}